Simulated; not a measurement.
{"material": "amorphous Sb₁₄Te₈₆", "nominal_atomic_percent": {"Sb": 14.0, "Te": 86.0}, "how_its_cells_were_made": "A learned potential (a NEP) cooled 6 melts of about 100 atoms (starting temperature 1200 K) at 0.7 to 2.1 K/ps, under 0.3 GPa, and another, PET-MAD, annealed them. VASP, in r²SCAN+rVV10 without spin, then relaxed each glass's atoms and volume at 0 K. The melts were cooled under a load, which was chosen to bring six trial glasses near their measured densities. So fast a quench leaves more disorder than a real glass has, and the composition may really crystallise or unmix.", "cell": "Number 3 of 4. One cell's values scatter about the glass's.", "atoms_in_the_cell": {"Sb": 14, "Te": 86}, "structure": {"method": "A learned potential's quench, last relaxed in r²SCAN+rVV10 by our DFT code.", "cubic_cell_side_angstrom": 15.36, "positions_angstrom": {"Sb": [[9.5, 13.14, 13.3], [8.21, 0.58, 9.96], [1.99, 9.51, 11.97], [9.2, 3.23, 6.85], [0.33, 2.1, 7.55], [12.19, 15.11, 10.96], [6.75, 15.34, 5.11], [7.93, 6.35, 9.52], [14.76, 5.6, 14.49], [10.45, 11.83, 9.35], [5.86, 14.47, 13.15], [2.18, 11.34, 7.37], [3.5, 13.65, 1.56], [12.9, 5.64, 5.05]], "Te": [[14.24, 4.81, 1.8], [15.16, 8.45, 6.01], [3.93, 14.97, 5.76], [15.18, 14.26, 10.12], [11.92, 12.27, 3.61], [10.22, 11.83, 5.9], [1.73, 4.74, 4.94], [15.21, 11.32, 9.41], [5.4, 4.35, 0.05], [12.81, 11.63, 7.7], [7.73, 9.69, 3.44], [15.3, 5.46, 6.87], [0.71, 14.62, 7.44], [5.92, 9.95, 12.38], [8.65, 6.91, 15.03], [0.64, 2.03, 4.35], [0.14, 7.59, 10.89], [12.01, 14.54, 15.18], [10.71, 3.27, 0.12], [3.07, 2.77, 7.91], [10.15, 6.11, 3.47], [5.42, 5.2, 9.4], [5.28, 5.36, 6.5], [6.44, 13.6, 1.91], [13.74, 0.35, 13.39], [9.07, 9.85, 13.62], [0.34, 14.33, 1.51], [7.97, 5.84, 6.37], [11.54, 10.0, 14.79], [9.6, 15.22, 3.29], [3.58, 13.12, 11.42], [2.76, 8.58, 7.28], [9.92, 9.16, 5.03], [12.2, 4.2, 13.16], [12.3, 8.56, 7.63], [4.27, 7.06, 3.42], [7.57, 12.94, 11.22], [0.15, 11.27, 5.26], [1.65, 5.36, 10.13], [4.21, 9.17, 1.53], [13.45, 9.07, 2.25], [13.1, 2.38, 1.13], [1.63, 7.32, 0.26], [11.54, 5.73, 7.52], [7.73, 15.2, 15.34], [3.28, 1.16, 3.47], [9.4, 3.31, 9.71], [0.31, 7.77, 3.17], [4.52, 9.55, 9.29], [12.58, 2.75, 9.99], [3.29, 11.6, 14.85], [6.11, 11.4, 14.79], [10.39, 8.87, 9.71], [3.63, 0.42, 14.95], [11.9, 12.28, 11.73], [12.92, 2.84, 4.79], [2.38, 10.66, 3.23], [4.95, 14.0, 8.68], [5.89, 1.81, 11.82], [10.38, 14.72, 8.3], [9.07, 2.56, 3.11], [13.69, 12.53, 0.85], [1.93, 14.72, 12.98], [11.14, 7.31, 1.16], [12.29, 1.5, 7.45], [7.31, 9.15, 8.98], [2.86, 4.63, 12.54], [11.31, 6.6, 11.92], [4.09, 7.95, 13.08], [6.76, 12.72, 6.89], [7.45, 5.41, 1.71], [6.65, 5.81, 12.21], [3.12, 5.04, 1.69], [7.81, 3.5, 13.3], [15.35, 1.93, 10.45], [13.22, 8.39, 13.02], [0.95, 3.27, 13.97], [0.1, 14.37, 4.35], [5.67, 9.12, 5.25], [6.22, 2.27, 3.27], [6.81, 1.78, 7.34], [0.45, 9.74, 14.42], [9.84, 0.6, 12.5], [4.53, 11.73, 5.07], [3.33, 0.98, 10.02], [12.39, 14.96, 4.11]]}}, "density": {"method": "The volume that VASP's r²SCAN+rVV10 gave after the learned potential's quench.", "known_error": "It was about 4% under the measured density in 32 chalcogenide glasses and films.", "g_per_cm3": 5.81}, "thermal_conductivity": {"method": "Calculated by the harmonic theory of Allen and Feldman, in r²SCAN+rVV10 without spin, by our plane-wave PAW DFT code. That relaxed the cell's atoms again at its volume, to 0.003 eV/Å, and found its force constants by perturbation theory, at 300 eV and Γ. They were interpolated to 4×4×4 wavevectors. The long-ranged forces of the Born charges are left out in this cell, where the filled and empty levels at that k-point, which may be a defect's, lie within 0.5 eV, and the levels there are smeared by 0.05 eV. A mode's diffusivity sums its couplings to the others by the heat flux, and we gave that sum's delta function a Gaussian's standard deviation of 0.25 meV, which is four spacings of the lower half of the modes. The modes have Bose–Einstein statistics, and the structure is frozen at every temperature. Anharmonicity, the long free paths of sound waves, any electrons' heat and a film's interfaces are left out.", "known_error": "It usually reads low, and it failed its check on changes. For about 35 chalcogenide glasses and films at room temperature, it gave a median of about 0.75 of the measured value, and 0.6 to 1.15 for eight in ten. Most bulk selenides read about 0.7, as did Ge₂Sb₂Te₅, the best-measured film, while one laboratory's films and two Te-rich glasses mostly read high. It followed the changes among bulk Ge–Ga–Se glasses, but among like tellurides it did worse than assuming none. Other temperatures are unchecked, and many such glasses soften or crystallise below 600 K.", "cautions": ["Some of these results are doubtful; see the notes after them."], "at_300_k_w_per_m_k": 0.153, "along_x_y_and_z_at_300_k_w_per_m_k": [0.174, 0.146, 0.139], "by_temperature_w_per_m_k": {"100 K": 0.145, "150 K": 0.15, "200 K": 0.152, "250 K": 0.153, "300 K": 0.153, "400 K": 0.154, "500 K": 0.154, "600 K": 0.154}, "notes_on_the_results": {"cautions": ["In this cell, some interpolated modes away from Γ are imaginary, and are left out."]}}, "notes_on_the_results": {"remarks": ["3 of the 6 melts showed Bragg peaks at first, and ended amorphous only when cooled again, faster.", "2 of the 6 melts ended with crystallites or stacked layers, and are left out."]}, "run_times": ["r²SCAN+rVV10 relaxation, perturbation theory and Allen–Feldman sums in our DFT code (100 atoms): 3,497 s on 16 vCPUs (AMD EPYC)."]}